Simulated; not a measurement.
{"formula": "RbPbYCl6", "space_group": "P-31c", "property": "refractive index and optical absorption", "method": {"name": "r²SCAN with spin–orbit coupling, by independent particles, with the shift that would give HSE06's gap without the coupling, and without excitons, local fields or phonons", "program": "dft", "known_error": "In our tests it missed 15 measured gaps of compounds of Tl, Pb or Bi by 0.4 eV on average, mostly too low, and eight refractive indices were 4% too high."}, "notes": ["Each transition is smeared by 0.1 eV, which limits how well an onset is placed.", "In our tests on five halides of Tl or Pb, HSE06's gap with the coupling was 0.4 to 1.0 eV narrower than the measured one.", "The remaining notes are on the crystal's structure and ground state.", "The gap of a halide in r²SCAN+rVV10 is typically 25 to 35% too narrow, by our tests.", "With spin–orbit coupling a gap in r²SCAN+rVV10 is usually too narrow, so it needn't be nearer the real one than the gap without."], "structure": {"cell": {"a": 7.298, "c": 13.123}, "sites": [["Rb", "2b", 0, 0, 0], ["Pb", "2c", "1/3", "2/3", 0.25], ["Y", "2d", "2/3", "1/3", 0.25], ["Cl", "12i", 0.0251, 0.3849, 0.6338]], "relaxed_in": "r²SCAN+rVV10", "starting_structure": "a calculated one from the Alexandria database"}, "values": {"refractive_index_at_long_wavelengths": 1.75, "electronic_permittivity": 3.07, "refractive_index_at_589_nm": 1.79, "refractive_index_at_589_nm_by_polarisation": {"across c": 1.81, "along c": 1.75}, "birefringence_at_long_wavelengths": 0.05, "birefringence_at_589_nm": 0.058, "abbe_number": 25, "onset_of_direct_absorption_at_1_per_μm_eV": 4.78, "onset_above_band_gap_eV": 0.05, "onset_of_direct_absorption_at_10_per_μm_eV": 4.78, "direct_absorption_at_589_nm_per_μm": 0, "efficiency_of_an_ideal_solar_cell_0.5_μm_thick_by_direct_absorption_percent": 0.0}, "ground_state": {"method": "r²SCAN+rVV10", "program": "dft", "energy_above_hull_meV_per_atom": 49, "magnetic_order": "none"}, "notes_on_the_results": {"notes": ["Every transition is moved up by 0.61 eV, which without the coupling would make the least direct gap 5.74 eV, as in HSE06. The coupling narrows r²SCAN's least direct gap by 0.96 eV, to 4.17 eV, which the shift makes 4.78 eV. It narrows r²SCAN's band gap by 0.86 eV, and the same change turns the 5.59 eV in HSE06 into 4.73 eV.", "Up to 12 eV, the mean ε₂, smoothed by 0.1 eV, has peaks of 3.1 at 4.9 eV, 3.9 at 6.0 eV, 4.3 at 7.3 eV and 3.1 at 9.1 eV.", "Without the coupling, by the same functional and shift, absorption would reach 1 per μm at 5.74 eV, which is 0.15 eV above its band gap of 5.59 eV; the index at 589 nm would be 1.77; the Abbe number would be 29.1; a film's efficiency would be 0.0%."]}, "run_times": {"this_property": ["r²SCAN single point, 2 runs (18 atoms): 20 s (32 k-points) and 27 s (75 k-points) on 4 vCPUs (Intel Xeon).", "r²SCAN single point with band energies, 3 runs (18 atoms, 32 k-points): from 5 s (bands at 21 k-points) to 7 s (bands at 30 k-points) on 16 vCPUs (AMD EPYC), summing to 18 s.", "HSE06 single point with band energies (18 atoms, 12 k-points, bands at 6 k-points): 25 s on 16 vCPUs (AMD EPYC).", "r²SCAN+SOC single point with band energies (18 atoms, 32 k-points, with a search for the band edges over many further k-points): 16 s on 16 vCPUs (AMD EPYC).", "r²SCAN+SOC single point with independent-particle optics (18 atoms, 48 k-points, 1,296-point k-mesh for the optics, 380 bands): 9.1 min on 16 vCPUs (AMD EPYC).", "r²SCAN single point with independent-particle optics (18 atoms, 48 k-points, 1,296-point k-mesh for the optics, 190 bands): 50 s on 16 vCPUs (AMD EPYC).", "r²SCAN single point with independent-particle optics (18 atoms, 48 k-points, 190 bands, k·p interpolation between the k-points): 3.1 min on 4 vCPUs (Intel Xeon).", "Together these used 3.2 vCPU-hours."]}}